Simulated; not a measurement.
{"series": "Rh(cyclo[CH2CH2CHCHCH2CHCHCH])*, on the clean faces of conductors", "what_changes": "the face", "about": "These values are gathered from the members' own records, and the series may have further members that aren't given here. A pair of members is compared in the methods that have both. The methods disagree on it if two put it in opposite orders, each by more than any stated margin, and it's otherwise too close to tell if one is within that margin. Signs are counted likewise. A percentage is null where the mean size is within the margin. Agreement between methods doesn't show that they're right.", "quantities": [{"quantity": "the energy of Rh(solid) + 8 CH4(g) → Rh(cyclo[CH2CH2CHCHCH2CHCHCH])* + 10.5 H2(g), in eV", "methods_and_checks": ["Plane-wave PAW DFT. rev-vdW-DF2 made the structures and vibrations, from starts that learned potentials proposed, and r²SCAN+rVV10, optB88-vdW and RPBE are single points on those structures. optB88-vdW is close kin to rev-vdW-DF2, so their agreement shows little, and RPBE has no dispersion, so it binds large fragments too weakly. A star marks what is adsorbed. Each fragment is alone in its cell on a clean face, where a film that grows is crowded and rough. Energies are electronic, with no zero-point energy unless they say so. Against 9 binding energies of H, O and small molecules on Ru, Rh and Ir, derived from measurements, the mean absolute error was 0.33 eV (29% of the mean size) in rev-vdW-DF2, 0.49 (43%) in r²SCAN+rVV10, 0.33 (29%) in optB88-vdW and 0.29 (25%) in RPBE. In rev-vdW-DF2, all of them were too strong. RPBE's error is mostly that of NH₃ and two alkanes, which it binds too weakly or not at all. In rev-vdW-DF2, 7 differences between them of over 0.2 eV (0.61 on average) were 25% off, and 100% had the right sign. So rev-vdW-DF2 missed our pass mark (0.2 eV and 25%, with differences under 50% off and 85% right in sign). Trends between faces are barely tested. No measured case had a halogen, a precursor or a large ligand, or was on Mo or a compound. In all 26 whole reactions that were checked against tabulated enthalpies (of metal halides, carbonyls and RuO₄), all four methods put the way from the gaseous precursor to the film too far uphill, by a mean 1.6 to 1.9 eV a molecule (47% to 57% of the mean size). Their spread doesn't show this error, and how it's shared among the steps is unknown."], "members": [{"member": "Rh(100)", "rev-vdW-DF2": 6.85, "r²SCAN+rVV10": 7.46, "optB88-vdW": 6.87, "RPBE": 9.65}, {"member": "Rh(111)", "rev-vdW-DF2": 7.37, "r²SCAN+rVV10": 8.21, "optB88-vdW": 7.26, "RPBE": 9.61}, {"member": "Rh(211)", "rev-vdW-DF2": 6.0, "r²SCAN+rVV10": 6.62, "optB88-vdW": 6.04, "RPBE": 8.83}], "agreement": {"margin": 0.05, "all methods but RPBE": {"on_each_member's_sign": {"agree": 3, "disagree": 0}, "on_each_pair's_order": {"agree": 3, "disagree": 0}}, "all methods": {"on_each_member's_sign": {"agree": 3, "disagree": 0}, "on_each_pair's_order": {"agree": 2, "disagree": 0, "too_close_to_tell": 1}}, "r²SCAN+rVV10 against rev-vdW-DF2": {"on_each_member's_sign": {"agree": 3, "disagree": 0}, "on_each_pair's_order": {"agree": 3, "disagree": 0}, "mean_difference": 0.69, "mean_absolute_difference_as_percent_of_the_mean_size": 10.2, "mean_absolute_difference_in_changes_between_members_as_percent_of_their_mean_size": 16.8}, "optB88-vdW against rev-vdW-DF2": {"on_each_member's_sign": {"agree": 3, "disagree": 0}, "on_each_pair's_order": {"agree": 3, "disagree": 0}, "mean_difference": -0.0167, "mean_absolute_difference_as_percent_of_the_mean_size": 0.8, "mean_absolute_difference_in_changes_between_members_as_percent_of_their_mean_size": 10.9}, "RPBE against rev-vdW-DF2": {"on_each_member's_sign": {"agree": 3, "disagree": 0}, "on_each_pair's_order": {"agree": 2, "disagree": 0, "too_close_to_tell": 1}, "mean_difference": 2.62, "mean_absolute_difference_as_percent_of_the_mean_size": 38.9, "mean_absolute_difference_in_changes_between_members_as_percent_of_their_mean_size": 43.1}}}]}